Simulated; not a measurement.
{"formula": "CsKPtF6", "space_group": "P-31c", "property": "effective masses", "method": {"name": "r²SCAN without spin–orbit coupling or phonons, as the bare bands' conductivity masses, averaged over each edge's carriers at 300 K", "program": "The DFT code and BoltzTraP2 26.3.1"}, "notes": ["A carrier's mass is the harmonic mean over directions.", "The distance to the next band is the least at one k-point, among the states within 0.1 eV of the edge.", "Spin–orbit coupling on its heavy atoms can change the masses markedly.", "Values are capped at 50 mₑ. A heavier mass is only rough, and the interpolation's noise can make it far too light.", "Coordinates of k are in the reciprocal axes of the conventional cell.", "The remaining notes are on the crystal's structure and ground state.", "In our tests on compounds of Rh, Ir, Pd, Pt or Au with oxygen or a halogen, the gap in r²SCAN was typically 30 to 50% narrower than HSE06's, which may itself be too wide.", "With spin–orbit coupling a gap in r²SCAN is usually too narrow, so it needn't be nearer the real one than the gap without."], "caution": "Some of these results are doubtful; see the notes after them.", "values": {"electron_mass_mₑ": 21, "electron_masses_by_direction_mₑ": {"in the ab plane": 25, "along c": 16}, "electron_density_of_states_mass_mₑ": 30, "effective_density_of_conduction_states_at_300_K_per_cm3": 4.1e+21, "conduction_bottom_at": "Γ", "distance_to_the_next_conduction_band_eV": 0.0, "hole_mass_mₑ": "over 50", "hole_masses_by_direction_mₑ": {"in the ab plane": "over 50", "along c": "over 50"}, "hole_density_of_states_mass_mₑ": 49, "effective_density_of_valence_states_at_300_K_per_cm3": 8.5e+21, "valence_top_at": "near k = (0.53, −0.27, 0.16)", "distance_to_the_next_valence_band_eV": 0.0}, "structure": {"cell": {"a": 6.345, "c": 11.461}, "sites": [["Cs", "2b", 0, 0, 0], ["K", "2c", "1/3", "2/3", 0.25], ["Pt", "2d", "2/3", "1/3", 0.25], ["F", "12i", 0.0798, 0.4154, 0.6533]], "relaxed_in": "r²SCAN", "starting_structure": "a calculated one from the Alexandria database"}, "ground_state": {"method": "r²SCAN", "program": "dft", "energy_above_hull_meV_per_atom": 48, "magnetic_order": "none"}, "notes_on_the_results": {"notes": ["Two bands meet at the conduction bottom, to within 5 meV.", "The valence band comes within 0.02 eV of its top at Γ too.", "Holes, whose edge lies at a point near k = (0.53, −0.27, 0.16): 63 mₑ in the ab plane and 67 along c, with a harmonic mean of 65. Their band comes within 0.02 eV of that edge at Γ, where the gap counts as direct. Their density-of-states mass, with all bands and valleys, is 48.6 mₑ. At the edge's own wavevector, the next band lies 0.02 eV lower. Among the states within 0.1 eV of the edge, that vertical distance falls to zero.", "The interpolation failed our checks on a uniform k-mesh of 196 points, so these masses are from one of 405, with any finer points near the band edges.", "A check of the slopes at some points suggests that the interpolation makes the holes about 9% too heavy."], "on_the_method": {"known_error": "We have no test on bands as narrow as its electrons' and holes', whose masses depend strongly on the functional, and whose real carriers often hop as small polarons."}}, "run_times": {"this_property": ["r²SCAN single point with band energies, 9 runs (18 atoms, 32 k-points): from 6 s (bands at 28 k-points) to 50 s (bands at 113 k-points) on 16 vCPUs (Intel Xeon), summing to 4.0 min.", "r²SCAN single point with band energies, 3 runs (18 atoms, 32 k-points): from 12 s (bands at 2 k-points) to 18 s (bands at 12 k-points) on 4 vCPUs (Intel Xeon), summing to 43 s.", "BoltzTraP2, band interpolation and Boltzmann transport, 2 runs (18 atoms, 10 bands): 7 s (117 irreducible k-points) and 9 s (417 irreducible k-points) on 4 vCPUs (AMD EPYC).", "Together these used 67 vCPU-minutes."]}}